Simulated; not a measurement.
{"formula": "LaPt5Sb", "space_group": "R-3", "property": "band gap", "method": {"name": "HSE06, without phonons or spin–orbit coupling, but for the values that name the coupling", "program": "dft", "known_error": "In our tests HSE06 closed several narrow gaps, of up to 0.3 eV, and an optical one of 0.75 eV. A zero can also be false where the real crystal has a lower symmetry."}, "structure": {"cell": {"a": 5.406, "c": 31.257}, "sites": [["La", "3a", 0, 0, 0], ["La", "3b", 0, 0, 0.5], ["Pt", "6c", 0, 0, 0.1659], ["Pt", "6c", 0, 0, 0.3129], ["Pt", "18f", 0.0015, 0.4489, 0.5734], ["Sb", "6c", 0, 0, 0.3943]], "relaxed_in": "r²SCAN", "starting_structure": "a calculated one, made by putting other elements into a structure from the Materials Project or the Crystallography Open Database and relaxing it with the learned potential PET-OMat"}, "values": {"band_gap_eV": 0.0, "band_gap_with_spin_orbit_eV": 0.0}, "ground_state": {"method": "r²SCAN", "program": "dft", "energy_above_hull_meV_per_atom": 8, "band_gap_eV": 0.0, "band_gap_with_spin_orbit_eV": 0.0, "magnetic_order": "none"}, "notes_on_the_results": {"notes": ["When HSE06 is made self-consistent with spin–orbit coupling, there is still no gap."]}, "run_times": {"this_property": ["HSE06 single point with band energies (14 atoms, 50 k-points, bands at 13 k-points): 45 s on 16 vCPUs (AMD EPYC).", "r²SCAN+SOC single point with band energies (14 atoms, 108 k-points, with a search for the band edges over many further k-points): 35 s on 16 vCPUs (AMD EPYC).", "HSE06+SOC single point with band energies (14 atoms, 50 k-points, bands at 4 k-points): 4.0 min on 32 vCPUs (AMD EPYC).", "Together these used 2.5 vCPU-hours."]}}